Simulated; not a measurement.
{"formula": "TaGe", "space_group": "P2_13", "property": "electron–phonon coupling and superconductivity", "method": {"name": "Harmonic phonons and their coupling to the electrons by linear response in PBEsol, with spin–orbit coupling, and then the isotropic Eliashberg equations, with an assumed μ* of 0.13, the conventional value (arXiv:cond-mat/9604124), which we take at the phonons' root mean square energy", "program": "dft", "known_error": "In our tests on 11 heavy superconductors it gave 0.4 to 3.4 times the measured transition temperatures, and typically 0.8 times."}, "notes": ["The mesh of phonons stands for a supercell 15 Å wide. The electrons' smearing of 0.4 eV, with which the phonons were calculated, can hide a weak charge-density wave. For the sums over the Fermi surface, the phonons and their coupling were interpolated onto a much denser mesh.", "A transition temperature of zero means that none was found down to 0.1 K.", "It's in PBEsol since we don't run r²SCAN's linear response with spin–orbit coupling."], "caution": "Some of these results are doubtful; see the notes after them.", "structure": {"cell": {"a": 5.109}, "sites": [["Ta", "4a", 0.1108, 0.1108, 0.1108], ["Ge", "4a", 0.4032, 0.4032, 0.4032]], "relaxed_in": "r²SCAN", "starting_structure": "a calculated one from the Alexandria database"}, "values": {"electron_phonon_coupling_lambda": 0.32, "lambda_by_the_element_that_moves": {"Ta": 0.19, "Ge": 0.13}, "three_lowest_branches_share_of_lambda_percent": 24, "most_strongly_coupled_share_of_the_zone_that_gives_half_of_lambda_percent": 44, "superconducting_temperature_K": 0.0, "superconducting_temperature_at_other_mu_star_K": {"0.10": 0.13, "0.16": 0}, "superconducting_temperature_anisotropic_K": 0.0, "sommerfeld_coefficient_with_phonon_enhancement_mJ_per_K2_per_mol_of_formula_units": 2.1, "states_of_both_spins_at_fermi_level_per_eV_per_atom": 0.34, "plasma_energy_eV": 4.0, "root_mean_square_fermi_speed_1e6_m_per_s": 0.55, "coupling_weighted_logarithmic_mean_phonon_energy_meV": 15, "coupling_weighted_root_mean_square_phonon_energy_meV": 18, "lambda_times_mean_square_phonon_energy_meV2": 100, "phonon_energy_below_which_half_of_lambda_lies_meV": 15, "highest_phonon_energy_meV": 35}, "ground_state": {"method": "r²SCAN", "program": "dft", "energy_above_hull_meV_per_atom": 18, "magnetic_order": "none"}, "notes_on_the_results": {"notes": ["The values aren't for the structure given, but for the one to which it relaxes again in PBEsol without spin–orbit coupling, where its volume is 1.5% smaller.", "With an eighth of the points on the mesh for the Fermi surface, λ comes out within 1%. The full mesh's density of states is within 3% of the converged one. The phonons' own mesh wasn't refined. The phonons were calculated directly at none of the wavevectors that would double the primitive cell, so an instability there could be missed."]}, "run_times": {"this_property": ["PBEsol single point, 2 runs (8 atoms): 2 s (5×5×5 k-mesh) and 10 s (686 k-points) on 4 vCPUs.", "PBEsol relaxation (8 atoms, 250 k-points, 5 steps): 7 s on 4 vCPUs (Intel Xeon 6975P-C).", "PBEsol+SOC DFPT electron–phonon coupling with its ground state, Boltzmann resistivity and Eliashberg equations (8 atoms, 6×6×6 k-mesh, 3×3×3 q-mesh, 16×16×16 fine k- and q-mesh): 20 min on 60 vCPUs (Intel Xeon).", "Together these used 20 vCPU-hours."]}}